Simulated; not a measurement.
{"formula": "Ag6Cu6Sb4SeS12", "space_group": "I-43m", "property": "electric field gradients and quadrupole couplings", "method": {"name": "r²SCAN", "program": "dft", "known_error": "In our tests on 74 crystals, none a known magnet or with a U, 83 quadrupole couplings lay typically 10% from the measured ones, but small ones can be far off, and in four salts with nearly degenerate d orbitals Fe's Mössbauer splittings were mostly 1.6 to 3 times too large."}, "notes": ["The gradients are for atoms at rest. Vzz is the tensor's principal value of largest size. A coupling is the size of eQVzz/h, for the isotope's tabulated quadrupole moment Q (Stone, IAEA, INDC(NDS)-0833, 2021).", "Spin–orbit coupling is left out, which can move the gradients at and beside Sb. In our tests it moved some heavy elements' by next to nothing, and Bi's in Bi₂Se₃ by over half.", "The gradients are those of the magnetic state, whose order, uneven filling of the orbitals or slight distortion can give a site a gradient or an asymmetry that the structure's symmetry forbids. Where it makes a site's atoms differ, the largest is given. An NQR line leaves out the hyperfine field of that order, which would split it."], "caution": "Some of these results are doubtful; see the notes after them.", "values": {"sites": {"Ag": {"Vzz_1e21_V_per_m2": 16.2, "asymmetry": 0.03}, "Cu": {"Vzz_1e21_V_per_m2": 0.56, "asymmetry": 0.0, "Vzz_axis": "along ⟨100⟩", "isotope": "63Cu", "quadrupole_coupling_size_MHz": 2.96, "highest_NQR_line_MHz": 1.48}, "Sb": {"Vzz_1e21_V_per_m2": -22.6, "asymmetry": 0.0, "isotope": "121Sb", "quadrupole_coupling_size_MHz": 296, "highest_NQR_line_MHz": 88.9}, "Se": {"Vzz_1e21_V_per_m2": 0.0}, "S": {"Vzz_1e21_V_per_m2": 10.4, "asymmetry": 0.07, "isotope": "33S", "quadrupole_coupling_size_MHz": 17.5, "highest_NQR_line_MHz": 8.76}}}, "structure": {"cell": {"a": 10.732}, "sites": [["Ag", "12e", 0.2408, 0, 0], ["Cu", "12d", 0.25, 0.5, 0], ["Sb", "8c", 0.2248, 0.2248, 0.2248], ["Se", "2a", 0, 0, 0], ["S", "24g", 0.1297, 0.1297, 0.6209]], "relaxed_in": "r²SCAN", "starting_structure": "a calculated one from the Open Quantum Materials Database"}, "ground_state": {"method": "r²SCAN", "program": "dft", "energy_above_hull_meV_per_atom": 26, "magnetic_order": "ferromagnetic"}, "notes_on_the_results": {"notes": ["At Cu, a coarser mesh of k-points changes the gradient by 5%.", "Among the atoms of Cu, Vzz lies along 3 different directions.", "By Löwdin's projections, Cu's d orbitals hold 9.70 electrons, and dxy + dx²−y² − (dxz + dyz)/2 − dz² is −0.04, with z along the axis of Vzz. These counts move charge from anions to cations, so they compare only between sites with like neighbours, and to about 0.03 electron. A positive imbalance makes Vzz more positive, but uneven p orbitals, which aren't counted, often outweigh it.", "At Ag, Sb and S, a coarser mesh of k-points may change the gradient by up to a quarter, or by 0.04 × 10²¹ V/m² where it is small.", "The remaining notes are on the crystal's structure and ground state.", "DFT often gives a metal weak moments that the real one lacks, so this one's may not be real.", "The Cu ions lie on a symmetry axis and, by a rough count from the net moment, may have their d level partly filled. Uniform strains that split it led to no clearly lower state, but no run started from a Jahn–Teller distortion that alternates from ion to ion. So r²SCAN could have missed a gap that needs such a distortion, or an order of the orbitals or charges.", "The ground state's Fermi level lies about 0.3 eV below a gap of about 1.0 eV, with 2 holes between them for every 29 atoms."]}, "run_times": {"this_property": ["r²SCAN single point with electric field gradients, 2 runs (29 atoms, spin-polarised): 81 s (5×5×5 k-mesh) and 2.9 min (6×6×6 k-mesh) on 16 vCPUs (Intel Xeon).", "r²SCAN single point (29 atoms, 6×6×6 k-mesh, spin-polarised): 3.1 min on 16 vCPUs (Intel Xeon).", "Together these used 2.0 vCPU-hours."]}}